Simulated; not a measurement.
{"formula": "Zr2Ga3", "space_group": "Fdd2", "property": "Bader charges", "method": {"name": "r²SCAN, with Bader's analysis of the density", "program": "our DFT code", "known_error": "In our tests on over 100 crystals, our DFT code's and VASP's mean charges of an element differed by 0.01 e in the median, and by about 0.3 e at most, in perchlorates, where our DFT code's match a calculation with all the electrons."}, "notes": ["Sites are numbered by element in the order of the structure's list, and are given only where an element's atoms differ by 0.05 e or more.", "A Bader charge is not an oxidation state: in a salt it's usually smaller, and in an alloy it also counts how the atoms share the space.", "Our own script averages the atoms' charges, and gives any maximum of the density on a bond between two like atoms of a non-metal or metalloid to those atoms.", "Electrons between the atoms, as in an electride, count as an atom's unless the density has a maximum there."], "values": {"mean_charges_e": {"Zr": 1.26, "Ga": -0.84}, "charges_of_unlike_sites_e": {"Ga1": -0.72, "Ga2": -0.9}, "mean_basin_volumes_Å3": {"Zr": 16.0, "Ga": 19.2}}, "structure": {"cell": {"a": 9.453, "b": 13.803, "c": 5.501}, "sites": [["Zr", "16b", 0.0713, 0.198, 0], ["Ga", "8a", 0, 0, 0.1409], ["Ga", "16b", 0.0704, 0.1168, 0.5094]], "relaxed_in": "r²SCAN", "starting_structure": "a calculated one from the Materials Project"}, "ground_state": {"method": "r²SCAN", "program": "our DFT code", "energy_above_hull_meV_per_atom": 0, "magnetic_order": "none"}, "run_times": {"this_property": ["Our DFT code, r²SCAN single point with Bader charges (10 atoms, 480 k-points): 38 s on 4 vCPUs (AMD EPYC)."]}}